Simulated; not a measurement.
{"formula": "Zn2(AsO4)(OH)", "space_group": "P-1", "property": "relaxed structure and formation energy", "method": {"name": "r²SCAN", "program": "dft", "known_error": "On oxides and halides in our tests, it missed measured formation enthalpies by 0.07 eV per atom and volumes by 1% on average. Its competing phases and elements may have used any of our builds. Put on one zero, their energies agreed within 0.13 meV per atom in nine of ten, but about one magnetic run in fifty ended in another state."}, "notes": ["A learned potential took the relaxation's first steps, and DFT finished it. No distortion of lower symmetry was looked for, except any that an order of spins or orbitals brings, so the crystal may be unstable against one.", "The hull is built from a list of measured and predicted phases of these elements, in the same method. Most of those were relaxed by a learned potential and then loosely by DFT, which in a few left the potential's cell as it was.", "A label such as Zn1 counts that element's sites, in the structure's order.", "The gap in r²SCAN is typically 20 to 30% too narrow, by our tests."], "structure": {"cell": {"a": 5.623, "b": 5.815, "c": 6.728, "alpha": 76.57, "beta": 75.97, "gamma": 87.93}, "sites": [["Zn", "2i", 0.0217, 0.2339, 0.3127], ["Zn", "2i", 0.3929, 0.7499, 0.9996], ["H", "2i", 0.4261, 0.4046, 0.3121], ["As", "2i", 0.1687, 0.2539, 0.7748], ["O", "2i", 0.045, 0.7523, 0.996], ["O", "2i", 0.0553, 0.1115, 0.6242], ["O", "2i", 0.2384, 0.5349, 0.6414], ["O", "2i", 0.3526, 0.3906, 0.1983], ["O", "2i", 0.4231, 0.1171, 0.8332]], "relaxed_in": "r²SCAN", "before_relaxation": {"source": "a measured one from the Crystallography Open Database", "space_group": "P-1", "cell": {"a": 5.657, "b": 5.844, "c": 6.723, "alpha": 76.68, "beta": 75.65, "gamma": 87.68}, "sites": [["Zn", "2i", 0.0211, 0.2356, 0.3132], ["Zn", "2i", 0.393, 0.7496, 0.9993], ["H", "2i", 0.406, 0.397, 0.31], ["As", "2i", 0.1687, 0.2523, 0.7745], ["O", "2i", 0.0455, 0.752, 0.9981], ["O", "2i", 0.0576, 0.11, 0.6248], ["O", "2i", 0.2379, 0.5302, 0.6401], ["O", "2i", 0.3517, 0.392, 0.1999], ["O", "2i", 0.4209, 0.1176, 0.8337]]}}, "values": {"formation_energy_eV_per_atom": -1.485, "energy_above_hull_meV_per_atom": 0, "cohesive_energy_eV_per_atom": 3.97, "band_gap_eV": 3.15, "gap_is_direct": false, "least_direct_gap_eV": 3.21, "density_g_per_cm3": 4.59, "volume_Å3_per_atom": 11.53, "magnetic_order": "none", "dimensions_of_bonding": 3, "is_polar": false, "nearest_neighbours_Å": {"H–O": 0.97, "As–O": 1.68, "Zn–O": 1.96}, "neighbours": {"Zn1 and Zn2": "5 O at 1.96 to 2.19 Å [distorted ZnO₅ trigonal bipyramid]", "H": "1 O at 0.97 Å, facing 1 O at 2.04 Å (O–H···O 139°)", "As": "4 O (1 at 1.68, 1 at 1.69 and 2 at 1.70 Å) [AsO₄ tetrahedron]", "O1, O2 and O5": "1 As at 1.69 to 1.70 Å and 2 Zn at 1.96 to 2.18 Å", "O3": "1 As at 1.68 Å and 1 Zn at 1.97 Å (As–O–Zn 116°)", "O4": "1 H at 0.97 Å and 3 Zn (2 at 2.00 and 1 at 2.19 Å)"}, "shortest_distances_of_other_pairs_Å": {"Zn–Zn": 3.11}, "lowest_mixture_of_other_formulas": [{"formula": "Zn2(AsO4)(OH)·H2O", "space_group": "P2_1/c", "share_of_atoms": 0.444, "formation_energy_eV_per_atom": -1.375}, {"formula": "Zn3(AsO4)2", "space_group": "P2_1/c", "share_of_atoms": 0.361, "formation_energy_eV_per_atom": -1.529, "structure_is_from": "the Materials Project"}, {"formula": "Zn7O2(AsO6)(AsO4)", "space_group": "Imma", "share_of_atoms": 0.194, "formation_energy_eV_per_atom": -1.571, "structure_is_by_analogy": true}], "energy_above_that_mixture_meV_per_atom": -16}, "measured": ["Measured at an unlisted temperature: a = 5.657 Å, b = 5.844 Å, c = 6.723 Å, α = 76.68°, β = 75.65° and γ = 87.68° (Jinnouchi et al., Journal of Mineralogical and Petrological Sciences 111, 35, 2016; COD 1544637). The relaxed volume is 0.9% smaller. In the measured cell, the relaxed fractional coordinates put every atom but H within 0.04 Å of its measured place, and every H within 0.13 Å. A measured place of H is often rough, above all where it was found with X-rays, which hardly see H and put it too near the atom that it is bonded to.", "Measured: density 4.55 g/cm³ (paradamite).", "Measured: density 4.55 g/cm³ (paradamite, measured specific gravity).", "Measured: density 4.67 g/cm³ (paradamite, X-ray density from cell).", "Measured on Zn2AsHO5 (Pnnm): formation enthalpy -1402 kJ/mol (powder, 298.15 K, acid-solution calorimetry in 5 N HCl).", "Measured: volume 11.64 Å³/atom (diffraction)."], "notes_on_the_results": {"notes": ["Through its 5 O, Zn1 shares an edge with 1 Zn, and corners with 3 Zn (Zn–O–Zn 114 to 120°) and 4 As. Through its 5 O, Zn2 shares edges with 2 Zn, and corners with 3 Zn (Zn–O–Zn 114 to 120°) and 3 As. Through its 4 O, As shares corners with 7 Zn.", "The formation energy is relative to hcp Zn, H₂ molecules, black As (not its usual form) and O₂ molecules.", "Another structure of this formula, a measured one (COD 1544636) in space group Pnnm, lies 5 meV per atom below the crystal, which counts as a tie, and its volume is about 3% larger.", "The relaxed crystal is itself among the listed phases, and the Materials Project or the COD lists a sample in its space group.", "No moments survive from a start with parallel spins.", "The band gap is indirect, from a point near k = (−0.28, 0.07, 0.39) to Γ. The least direct gap lies at Γ. Here k is in the reciprocal axes of the conventional cell."]}, "run_times": {"relaxation_and_ground_state": ["r²SCAN single point, 2 runs (18 atoms): 7 s (48 k-points, spin-polarised) and 9 s (200 k-points) on 16 vCPUs (AMD EPYC).", "r²SCAN relaxation (18 atoms, 48 k-points, 6 steps): 8 s on 16 vCPUs (AMD EPYC).", "r²SCAN single point with band energies (18 atoms, 48 k-points, bands at 190 k-points): 11 s on 16 vCPUs (AMD EPYC).", "r²SCAN single point with band energies, 2 runs (18 atoms, 48 k-points): 13 s (bands at 15 k-points) and 15 s (bands at 22 k-points) on 4 vCPUs (AMD EPYC).", "Together these used 11 vCPU-minutes."]}}